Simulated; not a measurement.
{"formula": "BaMg2Pd2Ga2", "space_group": "R-3m", "property": "electric field gradients and quadrupole couplings", "method": {"name": "r²SCAN", "program": "dft", "known_error": "In our tests on 74 crystals, none a known magnet or with a U, 83 quadrupole couplings lay typically 10% from the measured ones, but small ones can be far off, and in four salts with nearly degenerate d orbitals Fe's Mössbauer splittings were mostly 1.6 to 3 times too large."}, "notes": ["The gradients are for atoms at rest. Vzz is the tensor's principal value of largest size. A coupling is the size of eQVzz/h, for the isotope's tabulated quadrupole moment Q (Stone, IAEA, INDC(NDS)-0833, 2021).", "The gradients are those of the magnetic state, whose order, uneven filling of the orbitals or slight distortion can give a site a gradient or an asymmetry that the structure's symmetry forbids. Where it makes a site's atoms differ, the largest is given. An NQR line leaves out the hyperfine field of that order, which would split it."], "caution": "Some of these results are doubtful; see the notes after them.", "values": {"sites": {"Ba": {"Vzz_1e21_V_per_m2": -5.12, "asymmetry": 0.0, "isotope": "137Ba", "quadrupole_coupling_size_MHz": 29.2, "highest_NQR_line_MHz": 14.6}, "Mg": {"Vzz_1e21_V_per_m2": 1.26, "asymmetry": 0.0, "isotope": "25Mg", "quadrupole_coupling_size_MHz": 6.07, "highest_NQR_line_MHz": 1.82}, "Pd": {"Vzz_1e21_V_per_m2": null}, "Ga": {"Vzz_1e21_V_per_m2": 4.33, "asymmetry": 0.0, "Vzz_axis": "along c (towards a neighbouring Mg)", "isotope": "69Ga", "quadrupole_coupling_size_MHz": 17.9, "highest_NQR_line_MHz": 8.95}}}, "structure": {"cell": {"a": 4.43, "c": 26.748}, "sites": [["Ba", "3a", 0, 0, 0], ["Mg", "6c", 0, 0, 0.1388], ["Pd", "6c", 0, 0, 0.4442], ["Ga", "6c", 0, 0, 0.2455]], "relaxed_in": "r²SCAN", "starting_structure": "a calculated one from the Alexandria database"}, "ground_state": {"method": "r²SCAN", "program": "dft", "energy_above_hull_meV_per_atom": 105, "magnetic_order": "ferromagnetic", "kind_of_order_is_decided_in_this_method": false}, "notes_on_the_results": {"notes": ["In 10²¹ V/m², Vzz comes out as −0.41 (asymmetry 0.00) at Pd. That isn't given as a value, since it changes much with the k-points.", "By Löwdin's projections, Ga's p orbital along the axis of Vzz holds 0.87 electrons, and the two across it 0.90 each on average. These counts move charge from anions to cations, so they compare only between sites with like neighbours, and to about 0.03 electron. In our tests an imbalance of under 0.2 electron followed the gradient poorly.", "At Ba and Mg, a coarser mesh of k-points may change the gradient by up to a quarter, or by 0.04 × 10²¹ V/m² where it is small.", "The remaining notes are on the crystal's structure and ground state.", "The magnetic order is undecided, since no order with opposed spins was tried. DFT often gives a metal weak moments that the real one lacks, so this one's may not be real."]}, "run_times": {"this_property": ["r²SCAN single point with electric field gradients, 2 runs (7 atoms, spin-polarised): 46 s (1,372 k-points) and 61 s (2,700 k-points) on 16 vCPUs.", "r²SCAN single point (7 atoms, 722 k-points, spin-polarised): 18 s on 16 vCPUs (AMD EPYC).", "Together these used 33 vCPU-minutes."]}}